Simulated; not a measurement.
{"formula": "Na3Cr(BO3)(PO4)", "space_group": "P2_1/m", "property": "relaxed structure and formation energy", "method": {"name": "r²SCAN+U (U = 1 eV on Cr)", "program": "dft", "known_error": "On oxides and halides with a U in our tests, it missed measured formation enthalpies by 0.03 eV per atom and volumes by 1% on average. Its competing phases and elements may have used any of our builds. Put on one zero, their energies agreed within 0.13 meV per atom in nine of ten, but about one magnetic run in fifty ended in another state."}, "notes": ["A learned potential took the relaxation's first steps, and DFT finished it. No distortion of lower symmetry was looked for, except any that an order of spins or orbitals brings, so the crystal may be unstable against one.", "The hull is built from a list of measured and predicted phases of these elements, in the same method. Most of those were relaxed by a learned potential and then loosely by DFT, which in a few left the potential's cell as it was.", "The energies of the metals with a U, and of O₂, F₂ and Cl₂, each have a shift that is fitted to measured formation enthalpies.", "A label such as Na1 counts that element's sites, in the structure's order.", "Our list of phases has no other structure of this formula, so none was compared.", "The relaxed crystal is itself among the listed phases, one from the Materials Project.", "Its gap is called direct or indirect in the zone of the magnetic cell, which is twice as large as the crystal's primitive cell and folds its bands.", "In our tests on oxides, the gap in r²SCAN with a U missed measured ones by 0.5 eV on average, and was about as often too wide as too narrow.", "r²SCAN+U can choose the wrong magnetic order, or give one to a crystal that really has none."], "structure": {"cell": {"a": 5.195, "b": 6.472, "c": 8.825, "beta": 91.57}, "sites": [["Na", "2e", 0.2379, 0.25, 0.0714], ["Na", "4f", 0.2494, 0.5044, 0.7433], ["Cr", "2e", 0.7781, 0.25, 0.6651], ["B", "2e", 0.7256, 0.25, 0.9325], ["P", "2e", 0.2818, 0.25, 0.4216], ["O", "2e", 0.1258, 0.25, 0.566], ["O", "2e", 0.5247, 0.25, 0.8236], ["O", "2e", 0.5731, 0.25, 0.464], ["O", "2e", 0.6956, 0.25, 0.082], ["O", "2e", 0.9626, 0.25, 0.8612], ["O", "4f", 0.2154, 0.0614, 0.3211]], "relaxed_in": "r²SCAN+U (U = 1 eV on Cr)", "before_relaxation": {"source": "a calculated one from the Materials Project", "space_group": "P2_1/m", "cell": {"a": 5.289, "b": 6.583, "c": 8.95, "beta": 91.85}, "sites": [["Na", "2e", 0.2416, 0.25, 0.0724], ["Na", "4f", 0.2508, 0.5038, 0.7457], ["Cr", "2e", 0.7791, 0.25, 0.6634], ["B", "2e", 0.7288, 0.25, 0.9318], ["P", "2e", 0.2809, 0.25, 0.4224], ["O", "2e", 0.1273, 0.25, 0.5663], ["O", "2e", 0.5288, 0.25, 0.8236], ["O", "2e", 0.57, 0.25, 0.4642], ["O", "2e", 0.6985, 0.25, 0.0801], ["O", "2e", 0.9637, 0.25, 0.8619], ["O", "4f", 0.2145, 0.0627, 0.3225]]}}, "values": {"formation_energy_eV_per_atom": -2.472, "energy_above_hull_meV_per_atom": 17, "band_gap_eV": 3.58, "gap_is_direct": true, "least_direct_gap_eV": 3.58, "density_g_per_cm3": 3.08, "volume_Å3_per_atom": 11.41, "magnetic_order": "antiferromagnetic", "kind_of_order_is_decided_in_this_method": true, "net_moment_μB_per_formula_unit": 0.0, "dimensions_of_bonding": 3, "is_polar": false, "nearest_neighbours_Å": {"B–O": 1.33, "P–O": 1.53, "Cr–O": 1.95, "Na–O": 2.23}, "neighbours": {"Na1": "6 O at 2.31 to 2.82 Å", "Na2": "7 O at 2.23 to 2.88 Å [1 more O at 3.44 Å]", "Cr": "6 O at 1.95 to 2.04 Å [CrO₆ octahedron, angles 72 to 106°]", "B": "3 O (1 at 1.33 and 2 at 1.40 Å)", "P": "4 O (1 at 1.53, 2 at 1.54 and 1 at 1.55 Å)", "O1 and O3": "1 P at 1.53 to 1.55 Å, 1 Cr at 2.03 to 2.04 Å (P–O–Cr 134 to 149°) and 2 Na at 2.35 to 2.61 Å", "O2": "1 B at 1.40 Å, 1 Cr at 1.95 Å (B–O–Cr 89°) and 3 Na (2 at 2.28 and 1 at 2.68 Å)", "O4": "1 B at 1.33 Å and 4 Na (2 at 2.23, 1 at 2.38 and 1 at 2.82 Å)", "O5": "1 B at 1.40 Å, 1 Cr at 1.96 Å (B–O–Cr 89°) and 3 Na (1 at 2.31 and 2 at 2.47 Å)", "O6": "1 P at 1.54 Å, 1 Cr at 2.02 Å (P–O–Cr 139°) and 3 Na (1 at 2.49, 1 at 2.52 and 1 at 2.88 Å)"}, "shortest_distances_of_other_pairs_Å": {"Na–B": 2.84, "Na–Cr": 3.02, "Na–P": 3.09, "Na–Na": 3.18}, "lowest_mixture_of_other_formulas": [{"formula": "Na3PO4", "space_group": "P-42_1c", "share_of_atoms": 0.44, "formation_energy_eV_per_atom": -2.445, "structure_is_from": "the Materials Project"}, {"formula": "Na3B7O12", "space_group": "P-1", "share_of_atoms": 0.242, "formation_energy_eV_per_atom": -2.628, "structure_is_from": "the Materials Project"}, {"formula": "Cr2O3", "space_group": "R-3c", "share_of_atoms": 0.165, "formation_energy_eV_per_atom": -2.375, "structure_is_from": "the Materials Project"}, {"formula": "Na3Cr(PO4)2", "space_group": "C2/m", "share_of_atoms": 0.154, "formation_energy_eV_per_atom": -2.515, "structure_is_by_analogy": true}], "energy_above_that_mixture_meV_per_atom": 17}, "notes_on_the_results": {"notes": ["Through its 6 O, Na1 shares edges with 6 Na, 2 B and 1 P, and corners with 2 Na (Na–O–Na 176°) and 4 Cr. Through its 7 O, Na2 shares faces with 1 Na and 1 Cr, edges with 4 Na, 1 Cr and 1 P, and corners with 2 Na, 1 Cr, 3 B and 2 P. Through its 6 O, Cr shares faces with 2 Na, edges with 2 Na and 1 B, and corners with 6 Na and 4 P. Through its 3 O, B shares edges with 2 Na and 1 Cr, and corners with 6 Na. Through its 4 O, P shares edges with 3 Na, and corners with 4 Na and 4 Cr.", "The formation energy is relative to bcc Na, Cr's fitted energy, α-rhombohedral B, black P (measured enthalpies usually start from red P or else from white P, which lies higher) and O₂'s fitted energy.", "Occupations of the d shells' natural orbitals, out of 1 for each spin, with U = 1 eV on Cr: Cr, majority 0.98 × 3, 0.33, 0.27 and minority 0.25, 0.21, 0.09, 0.08, 0.06."]}, "run_times": {"relaxation_and_ground_state": ["The learned potential PET-OMat, first guess at the structure, which DFT may not use (26 atoms): 9 s on 4 vCPUs (Intel Xeon).", "r²SCAN+U single point, 17 runs (spin-polarised): from 7 s (26 atoms, 36 k-points, light settings) to 91 s (52 atoms, 60 k-points) on 16 vCPUs, summing to 5.8 min.", "r²SCAN+U single point (26 atoms, 36 k-points, light settings): 20 s on 4 vCPUs (Intel Xeon).", "r²SCAN+U relaxation (26 atoms, 36 k-points, spin-polarised, 7 steps): 19 s on 16 vCPUs (Intel Xeon).", "r²SCAN+U single point with band energies, 2 runs (52 atoms, 60 k-points, spin-polarised): 1.7 min (bands at 50 k-points) and 2.5 min (bands at 80 k-points) on 16 vCPUs (Intel Xeon).", "Together these used 2.8 vCPU-hours."]}}